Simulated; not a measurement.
{"material": "amorphous Si₅₉B₄₁ oxynitride with 21% N", "family": "silicate glasses and oxynitrides", "design": {"base": "Si", "second": "B", "second_percent": 41, "third": null, "third_percent": 0, "fourth": null, "fourth_percent": 0, "nitrogen": 21}, "nominal_atomic_percent": {"B": 15.62, "N": 13.0, "O": 48.9, "Si": 22.48}, "method": "One cell of this glass, which learned potentials quenched from the melt and DFT then relaxed. One cell's values scatter about the glass's. Springs kept the hot anions from pairing. So fast a quench leaves more disorder than a real glass has, and the composition may really crystallise or unmix. VASP then calculated the cells in r²SCAN+rVV10 at one k-point, without spin. A cell counts as relaxed if no force is over 0.15 eV/Å. A learned potential proposes how the ions follow a strain or a field, and directions in which it slides are pinned. That can leave one cell's modulus a fifth too high. The moduli are Voigt's averages, an upper bound. Neighbours are counted within 1.32 times the cation's usual distance to its three nearest anions, and their means are over the cations. The mean bond length averages each kind of bond's median. The formation energy is from the elements' crystals and molecules, whose runs had their own cutoff and k-meshes, with no correction. The electrons' responses are plain r²SCAN's. The spectrum is of independent electrons on a finer mesh, with the empty bands raised by HSE06's shift. Tauc's line is fitted where α is 30,000 to 100,000 per cm, and no gap is given where it ends well below the cells' lowest transitions. The index is at 633 nm, from ε∞ in a finite field, with that spectrum's dispersion.", "check_against_measurements": {"summary": "Against measurements on dense films and bulk glasses of oxides and oxynitrides, this method's mean error, and its root-mean-square error in a change, were: density 1% low and 5% (45 cases); Young's modulus 18% low and 21% (29 cases); index 1% high and 3% (34 cases); dielectric constant κ 3% low and 37% (76 cases); Tauc gap 13% low and 23% (31 cases, and 1 with no value). Over amorphous materials of all sorts, they were 1% high and 2% for 50 bond lengths, and 1% high and 13% for 53 coordination numbers. No formation energy or thermal conductivity was compared.", "properties": {"density": {"bar": "met", "least_change_taken_as_resolved": "12%"}, "Young's modulus": {"bar": "missed, with an error in a change of 21% (23% among films), against a bar of 11% and 64% for predicting no change", "least_change_taken_as_resolved": "26%"}, "refractive index": {"bar": "missed, with an error in a change of 4.1% among films, against a bar of 3.5% and 19% for predicting no change", "least_change_taken_as_resolved": "7%"}, "dielectric constant κ": {"bar": "missed, with an error in a change of 37% (45% among films), against a bar of 15% and 90% for predicting no change", "least_change_taken_as_resolved": "57%"}, "Tauc gap": {"bar": "missed, with an error in a change of 23%, against a bar of 9% and 39% for predicting no change", "least_change_taken_as_resolved": "26%"}, "mean bond length": {"bar": "missed, with an error in a change of 2.7% among films, against a bar of 2% and 22% for predicting no change", "least_change_taken_as_resolved": "4%"}, "mean coordination number": {"bar": "missed, with an error in a change of 13% (15% among films), against a bar of 10% and 69% for predicting no change", "least_change_taken_as_resolved": "17%"}}}, "caution": "Some of these results are doubtful; see the notes after them.", "atoms_in_the_cell": {"B": 17, "N": 13, "O": 50, "Si": 22}, "density_g_per_cm3": 2.29, "youngs_modulus_gpa": 72.668, "mean_coordination": 3.462, "mean_bond_length_angstrom": 1.555, "formation_energy_ev_per_atom": -2.351, "static_dielectric_constant": 4.451, "refractive_index": 1.586, "tauc_gap_ev": 6.359, "bulk_modulus_gpa": 42.103, "shear_modulus_gpa": 29.97, "electronic_dielectric_constant": 2.475, "hse06_gap_between_levels_at_gamma_ev": 5.698, "failures": [], "structure_from_the_learned_potential": {"cubic_cell_side_angstrom": 10.942, "positions_angstrom": {"B": [[3.335, 10.214, 9.042], [7.968, 5.326, 9.441], [1.569, 3.499, 1.611], [0.74, 7.957, 1.564], [0.258, 2.141, 8.305], [7.082, 10.343, 3.17], [7.486, 7.752, 9.995], [4.791, 3.805, 8.227], [9.053, 9.423, 8.959], [4.331, 0.644, 6.025], [1.315, 6.401, 3.675], [6.822, 1.911, 9.942], [9.648, 5.599, 0.043], [3.203, 7.807, 9.724], [1.145, 4.085, 7.369], [3.996, 10.793, 1.348], [3.728, 4.582, 0.664]], "N": [[0.656, 6.772, 4.946], [2.019, 4.892, 6.529], [6.27, 1.9, 0.131], [6.996, 6.388, 9.804], [4.563, 7.59, 10.07], [0.558, 2.992, 2.25], [8.354, 1.02, 6.493], [1.445, 2.748, 7.934], [0.702, 7.306, 7.842], [2.984, 7.61, 6.044], [2.632, 4.006, 0.98], [4.049, 10.145, 6.083], [10.081, 1.62, 8.569]], "O": [[6.119, 2.979, 2.536], [7.403, 10.466, 4.48], [1.278, 0.629, 3.294], [4.409, 1.011, 1.923], [10.837, 4.556, 7.689], [3.427, 1.512, 6.567], [10.308, 9.546, 8.412], [2.384, 6.704, 9.715], [9.161, 3.533, 6.085], [5.388, 7.959, 7.064], [6.633, 10.145, 6.985], [2.675, 9.072, 9.45], [10.353, 1.668, 4.595], [9.206, 7.013, 3.714], [1.295, 9.672, 6.556], [2.27, 5.401, 3.814], [6.957, 9.064, 2.73], [5.449, 3.477, 7.078], [7.38, 1.966, 8.776], [4.948, 7.898, 1.725], [0.644, 7.93, 0.171], [7.919, 2.214, 4.202], [6.921, 0.438, 2.324], [9.92, 8.546, 5.974], [6.977, 6.508, 2.512], [0.558, 9.181, 2.181], [6.557, 4.334, 4.756], [3.97, 2.872, 8.81], [8.673, 4.77, 10.479], [5.562, 1.09, 5.611], [8.652, 8.164, 9.372], [1.563, 2.924, 4.725], [8.288, 10.537, 9.004], [10.702, 5.831, 10.122], [8.192, 4.924, 8.169], [9.462, 6.205, 1.256], [1.088, 6.872, 2.384], [9.22, 6.097, 6.151], [4.868, 5.717, 6.088], [2.688, 0.483, 8.933], [2.365, 9.386, 4.104], [4.91, 5.049, 8.768], [4.835, 5.172, 0.357], [6.846, 8.648, 10.797], [4.656, 10.106, 8.665], [8.42, 4.463, 2.943], [2.819, 10.204, 1.641], [4.789, 10.159, 0.411], [3.985, 3.699, 4.833], [5.288, 7.645, 4.357]], "Si": [[8.603, 0.999, 8.198], [5.324, 6.052, 9.949], [1.712, 10.121, 2.821], [5.944, 1.585, 1.708], [5.184, 9.537, 7.246], [0.666, 2.082, 3.648], [2.462, 4.224, 4.947], [8.527, 6.042, 2.598], [4.642, 7.24, 5.806], [0.065, 8.784, 7.188], [0.777, 7.023, 9.708], [9.356, 4.783, 7.051], [2.936, 1.859, 8.069], [9.031, 2.108, 5.366], [2.617, 9.264, 5.686], [6.986, 0.269, 5.827], [5.283, 8.629, 0.302], [1.62, 6.598, 6.447], [7.246, 3.516, 3.548], [9.944, 7.134, 5.145], [5.256, 4.238, 5.665], [6.035, 7.758, 2.92]]}}, "structure_relaxed_by_dft": {"cubic_cell_side_angstrom": 10.896, "positions_angstrom": {"B": [[3.334, 10.163, 9.009], [7.947, 5.268, 9.418], [1.477, 3.525, 1.583], [0.735, 7.905, 1.522], [0.226, 2.139, 8.328], [7.084, 10.337, 3.13], [7.477, 7.694, 9.998], [4.779, 3.773, 8.203], [9.015, 9.383, 8.946], [4.328, 0.64, 5.987], [1.321, 6.367, 3.641], [6.72, 1.905, 9.921], [9.637, 5.528, 0.042], [3.212, 7.744, 9.664], [1.132, 4.054, 7.328], [3.977, 10.735, 1.355], [3.673, 4.554, 0.679]], "N": [[0.646, 6.742, 4.899], [2.01, 4.849, 6.484], [6.089, 1.981, 0.119], [6.994, 6.332, 9.825], [4.567, 7.546, 10.031], [0.45, 3.067, 2.24], [8.348, 1.022, 6.495], [1.411, 2.712, 7.89], [0.692, 7.28, 7.798], [2.962, 7.582, 6.002], [2.551, 3.989, 0.932], [4.055, 10.094, 6.038], [9.992, 1.675, 8.669]], "O": [[6.093, 2.984, 2.548], [7.449, 10.47, 4.431], [1.231, 0.657, 3.156], [4.402, 0.97, 1.987], [10.798, 4.564, 7.666], [3.415, 1.499, 6.533], [10.262, 9.534, 8.386], [2.399, 6.633, 9.637], [9.167, 3.532, 6.047], [5.358, 7.903, 7.064], [6.64, 10.069, 6.927], [2.682, 9.01, 9.396], [10.329, 1.645, 4.577], [9.152, 7.024, 3.68], [1.299, 9.658, 6.543], [2.3, 5.388, 3.802], [6.884, 9.057, 2.722], [5.459, 3.443, 7.062], [7.289, 1.938, 8.758], [4.882, 7.881, 1.736], [0.655, 7.886, 0.128], [7.896, 2.213, 4.202], [6.942, 0.473, 2.264], [9.882, 8.545, 5.937], [6.939, 6.499, 2.465], [0.523, 9.123, 2.148], [6.563, 4.347, 4.76], [3.935, 2.85, 8.767], [8.671, 4.686, 10.43], [5.567, 1.083, 5.58], [8.634, 8.118, 9.358], [1.588, 2.891, 4.657], [8.24, 10.493, 8.998], [10.699, 5.757, 10.087], [8.152, 4.905, 8.131], [9.419, 6.186, 1.228], [1.1, 6.824, 2.342], [9.177, 6.094, 6.119], [4.806, 5.666, 6.085], [2.673, 0.471, 8.908], [2.315, 9.397, 4.085], [4.924, 5.009, 8.755], [4.801, 5.132, 0.397], [6.836, 8.588, 10.805], [4.658, 10.077, 8.623], [8.401, 4.463, 2.936], [2.8, 10.129, 1.614], [4.77, 10.127, 0.394], [4.006, 3.648, 4.8], [5.287, 7.597, 4.362]], "Si": [[8.556, 1.013, 8.206], [5.317, 6.001, 9.95], [1.671, 10.083, 2.772], [5.907, 1.598, 1.706], [5.183, 9.489, 7.211], [0.643, 2.097, 3.587], [2.482, 4.187, 4.912], [8.489, 6.038, 2.569], [4.616, 7.193, 5.799], [0.067, 8.773, 7.162], [0.792, 6.962, 9.63], [9.322, 4.781, 7.021], [2.901, 1.835, 8.03], [9.021, 2.099, 5.357], [2.609, 9.239, 5.657], [6.997, 0.266, 5.795], [5.261, 8.594, 0.309], [1.607, 6.559, 6.401], [7.232, 3.518, 3.548], [9.897, 7.131, 5.109], [5.253, 4.205, 5.654], [5.991, 7.735, 2.91]]}}, "notes_on_the_results": {"known_limit": "Over the 6 cells of amorphous Si₅₉B₄₁ oxynitride with 21% N, 11 of the 93 B atoms have only two neighbours. The learned potential's fast quench often leaves such atoms, so boron's coordination here, and the properties that depend on it, needn't be a real glass's."}, "run_times": ["melt and quench on the learned potential PET-MAD-S 1.6 (with VASP's single points, to correct its pressure), 6 runs (97 to 102 atoms): 5,402 to 10,629 s each on 4 vCPUs (AMD EPYC, Intel Xeon).", "r²SCAN+rVV10 relaxation in VASP, 6 runs (97 to 102 atoms): 286 to 490 s each on 16 vCPUs (AMD EPYC, Intel Xeon).", "r²SCAN response to a field in VASP, 4 runs (97 to 102 atoms): 964 to 1,511 s each on 16 vCPUs (AMD EPYC, Intel Xeon).", "r²SCAN+rVV10 force constants in VASP, 4 runs (97 to 102 atoms): 410 to 1,355 s each on 16 vCPUs (AMD EPYC).", "r²SCAN+rVV10 elastic constants in VASP, 6 runs (97 to 102 atoms): 599 to 1,334 s each on 16 vCPUs (AMD EPYC, Intel Xeon).", "HSE06 levels in VASP, 4 runs (97 to 102 atoms): 74 to 149 s each on 16 vCPUs (AMD EPYC, Intel Xeon).", "r²SCAN optical spectrum in VASP, 4 runs (97 to 102 atoms): 458 to 1,036 s each on 16 vCPUs (AMD EPYC, Intel Xeon).", "r²SCAN response to a field in VASP (again, by damped steps, as the Born charges had missed their sum rule), 2 runs (97 to 102 atoms): 1,920 to 2,300 s each on 16 vCPUs (AMD EPYC)."]}